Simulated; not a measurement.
{"formula": "ZnAlON", "space_group": "Pmc2_1", "property": "point defect", "of": {"defect": "In on Zn's site"}, "method": {"name": "r²SCAN supercell at one k-point, searched from several starting structures in PBEsol, relaxed in VASP, given its energies by single points in our DFT code, corrected for its size, and set against HSE06's band edges", "program": "VASP 6.6.1 for the supercells' structures, with our DFT code for their energies, our DFT code for the band edges and the permittivity, and pydefect 0.10.1 for the correction", "known_error": "Twenty donors' levels were 0.15 eV from measured ones on average, but the seven deeper than 0.1 eV were 0.4 off and the worst 1.4; formation energies were 0.5 eV off for Schottky and Frenkel pairs, nearly all in halides, and a like calculation of neutral oxygen vacancies was 0.8 eV off. All those tests but the oxygen vacancies' had VASP's energies for the supercells, and not our DFT code's. The cells weren't relaxed again in our DFT code, which would usually change the energies only slightly."}, "notes": ["Charges from +1 to −1 were calculated, in a supercell of 64 atoms whose images lie 9.8 Å apart. There, at one mean-value k-point, away from Γ, VASP relaxed eleven defect structures with PBEsol, and then, with r²SCAN, the best at each charge that the defect held. A relaxation stops, often at its first step in the second functional, once it is predicted to gain under 4 meV more in the first or 8 meV in the second, and that gain is counted. One that runs out of steps may have up to 50 meV left. The size correction (after Kumagai and Oba) uses a static permittivity of 8.4 to 10.0 by axis.", "The remaining notes are on the crystal's structure and ground state.", "The gap of an oxide of Zn, Cd, In or tetravalent Sn in r²SCAN is often half the real one."], "caution": "Some of these results are doubtful; see the notes after them.", "values": {"host_band_gap_eV": 3.44, "stable_charges": [1, 0], "transition_levels": [{"charges": "+1/0", "above_valence_band_eV": 3.4, "below_conduction_band_eV": 0.05, "kind": "shallow donor"}], "formation_energy_with_fermi_level_at_valence_band_top_eV": {"+1": -1.3, "0": 2.1}, "formation_energy_with_fermi_level_in_mid_gap_eV": 0.42, "growth_for_these_energies": {"chemical_potentials_from_elements_at_0_K_eV": {"In": -0.04, "Zn": 0.0}, "in_equilibrium_with": ["elemental Zn", "solid AlN from the Materials Project", "solid ZnAl₂O₄ from the Materials Project", "solid InN from the Materials Project"]}}, "structure": {"cell": {"a": 3.146, "b": 5.514, "c": 5.084}, "sites": [["Zn", "2a", 0, 0.1504, 0], ["Al", "2b", 0.5, 0.3352, 0.4872], ["O", "2b", 0.5, 0.3609, 0.8456], ["N", "2a", 0, 0.1899, 0.3849]], "relaxed_in": "r²SCAN", "starting_structure": "a calculated one from the Open Quantum Materials Database"}, "ground_state": {"method": "r²SCAN", "program": "our DFT code", "energy_above_hull_meV_per_atom": 0, "magnetic_order": "none"}, "notes_on_the_results": {"notes": ["Aligned by the mean electrostatic potential, HSE06's valence-band top lies 0.74 eV below r²SCAN's, and its conduction-band bottom 0.20 eV above r²SCAN's, whose gap is 2.50 eV with the supercell's settings. Unless it is said below, a deep level stays put while those edges move, so its depth changes by that edge's shift.", "The formation energies and levels are from single points in our DFT code with r²SCAN, at the same k-point, on the structures that VASP relaxed: the perfect cell's and the defect's at charges of +1, 0 and −1. The elements' energies are our DFT code's too, as the chemical potentials are. The structures, the spins, the orbitals that decide which states count and the band masses are VASP's. So are r²SCAN's own gap and band edges above.", "The level (+1/0) is shallow: no deeper state of its electron was found by a search that began in PBEsol, and a hydrogen-like model with a calculated band mass of 0.28 free-electron masses binds it by roughly 0.047 eV.", "At a charge of +1, it has 2 N at 2.09 Å and 2 O at 2.13 Å, where Zn had 2 N at 1.97 Å and 2 O at 2.11 Å.", "By these energies the crystal can't form from N₂ and O₂ at 1000 K and 1 bar (−1.03 eV for N and −1.10 eV for O), so the growth that needs the least of those gases is taken, whether or not it is the best.", "At a charge of −1 the extra electrons spread widely from each of the search's usual starting structures that settled in PBEsol, whose conduction band lies too low. So four distorted starting structures were relaxed again at a k-point where that band lies 0.81 eV higher. The lowest structure that kept those electrons localised was relaxed in r²SCAN at the usual k-point, and kept them there too.", "With the Fermi level at the valence-band top, the formation energy is 6.44 eV at a charge of −1. By these runs that charge is never stable, and in a larger cell the defect may not keep it.", "With the Fermi level less than 1.30 eV above the valence-band top its energy is below zero, so it would form until it had pushed the Fermi level back.", "Only the nearest neighbours are listed, so longer bonds may be left out. HSE06 often makes so wide a gap too narrow, by a few tenths of an eV or, in the widest, by over 2 eV, so levels may lie further from one edge or both than is given, and one just inside the true gap may be missed. The edges' error also passes into the formation energies of charged states, and of those with a shallow or localised carrier."]}, "run_times": {"this_property": ["Our DFT code, r²SCAN single point (8 atoms, 108 k-points): 6 s on 4 vCPUs (AMD EPYC).", "Our DFT code, HSE06 single point with band energies (8 atoms, 108 k-points, bands at 4 k-points): 34 s on 16 vCPUs (AMD EPYC).", "Our DFT code, r²SCAN single point with band energies (8 atoms, 250 k-points, bands at 4 k-points): 9 s on 4 vCPUs (AMD EPYC).", "Our DFT code, r²SCAN DFPT Γ-point phonons, permittivity and Born charges with their ground state (8 atoms, 168 k-points, further k-points of its own for the field's response): 18 s on 16 vCPUs (AMD EPYC).", "pydefect, finite-size charge corrections, 17 runs: 2 to 3 s each on 4 vCPUs (AMD EPYC), summing to 42 s.", "Our DFT code, r²SCAN single point, 4 runs (64 atoms, 1 k-point): from 25 s to 47 s (spin-polarised) on 4 vCPUs (Intel Xeon), summing to 2.2 min.", "Its runs, timed or not, include those on the perfect crystal, and any on an element, but not those behind its hull of competing phases."]}}